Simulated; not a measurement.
{"formula": "Fr2TlMo3F12", "space_group": "R-3m", "property": "orbital make-up of the electronic states", "method": {"name": "r²SCAN+U (U = 2.7 eV on Mo), with Löwdin's projections of the states", "program": "our DFT code", "known_error": "In our tests on eleven compounds of Cr to Ni, VASP's U, which acts on other orbitals than our DFT code's, gave the d states 1 to 9 points more of the valence edge, in one made the lowest empty state another band's, and moved the d states' centre up by up to 0.4 eV and the anion's p down by up to 0.6 in the five where those were compared, while another choice of orbitals often changes a share by 10 to 60% of itself."}, "notes": ["Our DFT code projects the states on free atoms' orbitals, made orthogonal by Löwdin's method, and our own script averages over energy, so counts and shares are approximate.", "A shell's centre is the mean energy of the middle 80% of its filled states, over all its element's atoms, and its marks are the means around their 10% and 90% points. Its count includes its share of the bonds, so a formally empty shell has one too.", "What a shell has below the lowest energy that is counted, as in the 2s bands of N, O and F, is left out, so its count can be short.", "Energies are from the valence-band top, and states are counted down to −12 eV, or −17 for Tl 6s. A shell may have gaps between its marks, so its centre is a mean and needn't be a level. Weight in a distant band can pull a mark far out, and the centre too.", "The U lowers the filled states of the shell that it acts on and raises the empty ones, so these figures depend on its size.", "The shares of the highest filled and the lowest empty state are means over any states that are degenerate with them. Those within 0.3 eV can differ, since a flatter band nearby can outweigh that state.", "The rest of the states lies in shells that aren't named, such as most elements' outer s, or in no orbital, as between the atoms. Most metals' empty p shells aren't projected on, so their neighbours' counts and shares take in part of that weight.", "These states are calculated without spin–orbit coupling, which would split Tl 6p.", "The remaining notes are on the crystal's structure and ground state.", "Nearly all the compounds of Fr from which the hull is built are copies of like elements' compounds, so a missing competing phase is likelier than usual.", "The gap in r²SCAN+U may be too narrow, but a U on Mo or W can also open a gap in a crystal that is really a metal.", "r²SCAN+U can choose the wrong magnetic order, or give one to a crystal that really has none."], "caution": "The crystal's structure or ground state is in some doubt; see the notes after the results.", "values": {"filled_shells": {"Tl 6s": {"electrons_per_atom": 1.9, "centre_eV": -3.03, "lower_mark_eV": -5.7, "upper_mark_eV": -1.6}, "Tl 6p": {"electrons_per_atom": 0.4, "centre_eV": -4.36, "lower_mark_eV": -6.2, "upper_mark_eV": -2.1}, "Mo 4d": {"electrons_per_atom": 3.8, "centre_eV": -2.84, "lower_mark_eV": -6.7, "upper_mark_eV": -0.3}, "F 2p": {"electrons_per_atom": 5.6, "centre_eV": -4.61, "lower_mark_eV": -6.6, "upper_mark_eV": -2.9}}, "shares_within_0.3_eV_of_the_valence_band_top_percent": {"Mo 4d": 62, "F 2p": 34, "the rest": 3}, "shares_within_0.3_eV_of_the_conduction_band_bottom_percent": {"Mo 4d": 79, "F 2p": 6, "Tl 6p": 4, "the rest": 12}, "shares_of_the_highest_filled_state_percent": {"Mo 4d": 60, "F 2p": 36, "the rest": 4}, "shares_of_the_lowest_empty_state_percent": {"Mo 4d": 68, "Tl 6p": 10, "F 2p": 6, "the rest": 16}, "other_spins_edge_below_the_valence_band_top_eV": 0.31, "other_spins_edge_above_the_conduction_band_bottom_eV": 0.13, "top_and_bottom_have_opposite_spins": false}, "structure": {"cell": {"a": 7.857, "c": 19.569}, "sites": [["Fr", "6c", 0, 0, 0.3824], ["Tl", "3a", 0, 0, 0], ["Mo", "9d", 0.5, 0, 0.5], ["F", "18h", 0.1303, 0.8697, 0.1538], ["F", "18h", 0.1494, 0.8506, 0.7304]], "relaxed_in": "r²SCAN+U (U = 2.7 eV on Mo)", "starting_structure": "a guess, made by putting other elements into another crystal's structure, with its cell estimated from like compounds, by learned potentials and a fit to DFT's volumes"}, "ground_state": {"method": "r²SCAN+U", "program": "our DFT code", "energy_above_hull_meV_per_atom": 3, "magnetic_order": "ferrimagnetic", "kind_of_order_is_decided_in_this_method": false}, "notes_on_the_results": {"notes": ["The remaining notes are on the crystal's structure and ground state.", "The magnetic order is undecided, since the lowest states are too close to rank with confidence.", "The gap depends on the order: in r²SCAN+U and on the same k-points, another state, with opposed spins and no net moment, has a gap that is 0.36 eV wider.", "In its magnetic order, a distortion strains the crystal by up to 0.3% and shifts atoms by up to 0.02 Å, which is averaged out in the structure that is given."]}, "run_times": {"this_property": ["Our DFT code, r²SCAN+U single point with density of states (18 atoms, 4×4×4 k-mesh, 9×9×9 k-mesh for the density of states, spin-polarised): 2.8 min on 16 vCPUs (Intel Xeon)."]}}